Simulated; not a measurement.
{"step": "Al(CH3CH(CH2)CH3)Br* → AlBr* + CH3CH(CH2)CH3*", "abbreviations": {"CH3CH(CH2)CH3": "isobutyl, C4H9"}, "face": "Al₃Sc(111)", "about": "Part of a network of reactions for the thermal atomic layer deposition of Al3Sc on itself. The slab was cut from the crystal at rev-vdW-DF2's lattice (a = 4.094 Å), and is 7.3 Å thick, with its lowest 50% of atoms held and Al and Sc outermost. In rev-vdW-DF2 it had the lowest surface energy of 9 endings of 5 low-index faces that aren't polar, each in its smallest cell, at chemical potentials midway between those of the film's equilibria with its two neighbouring solids. In rev-vdW-DF2's tests of this slab with Cl, CO and an adatom, a finer k-mesh than the energies' moved an energy of adsorption by up to 0.03 eV (2.3%), a wider cell (where the site was the same) by 0.04 eV (2.8%), and more held layers by 0.11 eV (7.6%), where the percentages are of those energies' mean size.", "method": "Plane-wave PAW DFT in our DFT code. rev-vdW-DF2 made the structures and vibrations, from starts that learned potentials proposed, and r²SCAN+rVV10, optB88-vdW and RPBE are single points on those structures. optB88-vdW is close kin to rev-vdW-DF2, so their agreement shows little, and RPBE has no dispersion, so it binds large fragments too weakly. A star marks what is adsorbed. Each fragment is alone in its cell on a clean face, where a film that grows is crowded and rough. Energies are electronic, with no zero-point energy unless they say so. The slab is Al48Sc16, with its lowest 32 atoms held, in a cell of 1.16 nm² by 25 Å, with a dipole correction. Its k-mesh is 2×2 shifted for structures and 3×3 shifted for energies, which are extrapolated from a Gaussian smearing of 0.2 eV. Each energy had a search for lower electronic states. rev-vdW-DF2's also tested for a magnet, and the other methods have spin only where it found one. Wavenumbers are with the slab held still, so by the reduced mass the stretch of a bond to one of its atoms is too low, by up to about half where that atom is much the lighter. Reactants and products are each at their lowest found, and apart, from runs that aren't among those timed here. Atoms count as bonded within 1.22 times the sum of their covalent radii plus 0.1 Å, and hollows of different stacking aren't told apart.", "search": "The learned potential PET-MAD began 18 scans and 40 guesses with the bonds half made, and refined the lowest, which it also tried at 24 other places. Another learned potential climbed from 32 copies of the lowest tops. DFT tried 4 of the lowest paths, and a lower one may exist. Moves between sites and conformers are taken to be faster than the step. One calculator jumped between all these structures, which is the likely cause of any warning on its trajectory's energy.", "known_errors": ["Against 15 barriers of small molecules on Ru, Rh, Ir and NiAl, derived from measurements (three are those of functionals that match molecular beams, one of them RPBE), the mean absolute error was 0.41 eV (46% of the mean size) in rev-vdW-DF2, 0.50 (55%) in r²SCAN+rVV10, 0.35 (39%) in optB88-vdW and 0.16 (18%) in RPBE. On average rev-vdW-DF2 put the 7 from the gas 0.56 eV (77%) too low, the 5 splittings on the surface 0.29 eV (31%) too low and the 3 recombinations 0.28 eV (22%) too high. In rev-vdW-DF2, 29 differences between them of over 0.2 eV (0.87 on average) were 58% off, and 86% had the right sign. So rev-vdW-DF2 missed our pass mark (0.2 eV and 25%, with differences under 50% off and 85% right in sign). RPBE met it. Trends between faces are barely tested. No measured case had a halogen, a precursor or a large ligand, or was on Mo or a silicide.", "In all 26 whole reactions that were checked against tabulated enthalpies (of metal halides, carbonyls and RuO₄), all four methods put the way from the gaseous precursor to the film too far uphill, by a mean 1.6 to 1.9 eV a molecule (47% to 57% of the mean size). Their spread doesn't show this error, and how it's shared among the steps is unknown.", "A random 162 steps were searched again on PET-MAD alone, about three times as hard and from another seed. In rev-vdW-DF2 its top was over 0.1 eV lower (about 14% of a typical barrier) in 24, and that much higher in 11. Only 10 of the lower ones were converged saddles that lead to the products, and those were at most 0.5 eV lower.", "As a test of the program alone, VASP made r²SCAN+rVV10 single points on the same structures for 1099 steps of smaller fragments without spin. Its barriers differed from our DFT code's by a mean 0.004 eV (0.6% of their mean size), and by at most 0.03."], "outcome": "The top is a saddle that was converged on DFT's forces, with a negative curvature along its mode. DFT relaxations from its two sides gave the structures before and after it. Those could stop at 0.05 eV/Å, so either may be a shelf and no true minimum.", "top_above_the_reactants_eV": {"rev-vdW-DF2": 1.18, "r²SCAN+rVV10": 1.22, "optB88-vdW": 1.21, "RPBE": 1.16, "range": "0.06 eV, 5% of their mean size (0.04 eV without RPBE)"}, "reaction_energy_eV": {"rev-vdW-DF2": 0.41, "r²SCAN+rVV10": 0.33, "optB88-vdW": 0.48, "RPBE": 0.37, "range": "0.15 eV, 38% of their mean size (0.15 eV without RPBE)", "signs": "agree"}, "rates": {"about": "By transition-state theory, at kT/h over the highest in free energy of the top and the two sides, with no tunnelling, diffusion or count of equivalent paths. Where two fragments meet, a constant is per site, and is to be multiplied by both coverages. The adsorbate's atoms vibrate harmonically on a rigid slab, with imaginary modes and those under 50 cm⁻¹ raised to that, which understates the entropy of what is loosely bound.", "°C": [200, 300, 400], "forward": {"rev-vdW-DF2_zero_point_change_to_the_top_eV": -0.04, "rev-vdW-DF2_prefactor_over_the_top_at_300_°C_per_s": "3.7e+12", "log10_rate_constant_per_s": {"rev-vdW-DF2": [0.4, 2.5, 4.1], "r²SCAN+rVV10": [-0.1, 2.1, 3.7], "optB88-vdW": [0.1, 2.3, 3.8], "RPBE": [0.5, 2.6, 4.1], "range": [0.6, 0.5, 0.4], "range_without_RPBE": [0.5, 0.4, 0.4]}}, "backward": {"rev-vdW-DF2_zero_point_change_to_the_top_eV": -0.02, "rev-vdW-DF2_prefactor_over_the_top_at_300_°C_per_s": "5.3e+12", "log10_rate_constant_per_s": {"rev-vdW-DF2": [4.8, 6.2, 7.2], "r²SCAN+rVV10": [3.4, 5.1, 6.2], "optB88-vdW": [5.2, 6.5, 7.5], "RPBE": [4.5, 5.9, 7.0], "range": [1.8, 1.4, 1.3], "range_without_RPBE": [1.8, 1.4, 1.3]}}}, "in_rev-vdW-DF2": {"apart": {"Al(CH3CH(CH2)CH3)Br*": "Al to 2 Al and 1 Sc; Br to 1 Sc", "AlBr*": "Al to 3 Al", "CH3CH(CH2)CH3*": "C to 1 Al and 1 Sc; C to 1 Sc; H to 1 Sc"}, "along_the_path": {"before": {"eV_against_the_top_on_the_structures_mesh": -1.15, "parting_Al1–C3_Å": 1.99, "bonded": "Al to 2 Al and 1 Sc; Br to 1 Sc"}, "top": {"eV_against_the_top_on_the_structures_mesh": 0.0, "parting_Al1–C3_Å": 2.66, "bonded": "Al to 3 Al and 1 Sc; C to 1 Al; H to 1 Sc"}, "after": {"eV_against_the_top_on_the_structures_mesh": -0.67, "parting_Al1–C3_Å": 5.08, "bonded": "Al to 3 Al; C to 1 Al and 1 Sc; H to 1 Sc"}}, "at_the_top": {"bonds_to_the_slab_Å": {"Al1–Al(s)": [2.55, 2.64, 2.96], "Al1–Sc(s)": [3.13], "C3–Al(s)": [2.18], "H4–Sc(s)": [2.22]}, "own_bonds_Å": {"Al1–Br2": 2.31, "C3–C6": 1.55, "C6–C8": 1.53, "C6–C12": 1.53}, "bader_charge_e": -1.03, "bader_charges_e": {"Al1": 0.53, "Br2": -0.77, "C3": -0.66, "C6": 0.07, "C8": 0.02, "C12": 0.01}, "work_function_eV": {"clean": 4.43, "with_it": 4.45}, "d_band_centre_of_the_bonded_atoms_when_clean_eV": 1.95, "largest_move_of_a_slab_atom_Å": 0.32, "wavenumbers_cm-1": "80i 26 36 45 55 84 110 142 156 173 215 228 279 364 384 410 492 572 793 895 914 938 1000 1056 1140 1172 1193 1294 1299 1344 1347 1366 1423 1434 1446 1447 2698 2778 2863 2909 2924 2977 2990 2997 3007", "structure_Å": "Al1 0.00 0.00 1.80; Br2 0.00 0.70 4.00; C3 -1.07 -2.42 2.09; H4 -2.18 -2.58 1.96; H5 -1.12 -1.52 2.76; C6 -0.55 -3.55 3.00; H7 -0.43 -4.46 2.38; C8 -1.58 -3.87 4.09; H9 -1.75 -2.99 4.74; H10 -1.23 -4.69 4.73; H11 -2.54 -4.17 3.66; C12 0.81 -3.22 3.60; H13 1.19 -4.06 4.20; H14 0.75 -2.34 4.26; H15 1.56 -3.00 2.82; Sc(s) -0.03 2.46 -0.14; Al(s) -0.01 -2.48 0.18; Al(s) -1.70 0.12 -0.21; Al(s) 1.65 0.03 -0.14; Sc(s) -2.88 -2.50 -0.14"}}, "run_times": ["a search for a fragment's poses with the learned potential PET-MAD (79 atoms): 626 s on 16 vCPUs (Intel Xeon).", "a search for a step's saddles with the learned potential PET-MAD (79 atoms): 1,157 s on 16 vCPUs (AMD EPYC).", "rev-vdW-DF2 search for a saddle and its ends in our DFT code, with the learned potential PET-MAD choosing the steps, 2 runs (79 atoms): 442 to 770 s each on 16 vCPUs (AMD EPYC, Intel Xeon).", "rev-vdW-DF2 relaxation of a slab in our DFT code (64 atoms): 17 s on 16 vCPUs (AMD EPYC).", "rev-vdW-DF2 single point on a slab in our DFT code, with a search for lower electronic states, 3 runs (64 to 79 atoms): 14 to 132 s each on 16 vCPUs (AMD EPYC).", "r²SCAN+rVV10 single point on a slab in our DFT code, with a search for lower electronic states, 2 runs (64 to 79 atoms): 59 to 126 s each on 16 vCPUs (AMD EPYC, Intel Xeon).", "optB88-vdW single point on a slab in our DFT code, with a search for lower electronic states, 2 runs (64 to 79 atoms): 23 to 27 s each on 16 vCPUs (AMD EPYC).", "RPBE single point on a slab in our DFT code, with a search for lower electronic states, 2 runs (64 to 79 atoms): 12 to 20 s each on 16 vCPUs (AMD EPYC).", "searches for saddles and their ends with a learned potential, and not DFT (79 atoms): 37 s on one shared H100.", "rev-vdW-DF2 force constants of an adsorbate by finite differences in our DFT code, 3 runs (79 atoms): 275 to 467 s each on 16 vCPUs (AMD EPYC, Intel Xeon)."]}